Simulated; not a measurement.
{"formula": "Mg6Ag5In", "space_group": "Immm", "property": "plasma frequency and Fermi velocity", "method": {"name": "r²SCAN", "program": "The DFT code and BoltzTraP2 26.3.1", "known_error": "In our tests on 28 metals, its plasma frequencies missed the measured ones by 13% in the median and were mostly too high, most of all in the magnets Fe and FeSn, at 1.7 and 2.6 times the measured."}, "notes": ["BoltzTraP2 interpolated the bands from 2800 irreducible k-points. The sums over the Fermi surface are at 300 K, without spin–orbit coupling. The plasma frequency is Drude's, unscreened. All electrons are taken to have one mean free path λ, which isn't calculated. Correlations that make electrons heavier are left out."], "structure": {"cell": {"a": 4.686, "b": 6.782, "c": 14.1}, "sites": [["Mg", "4g", 0, 0.2353, 0], ["Mg", "8l", 0, 0.2572, 0.3281], ["Ag", "2b", 0, 0.5, 0.5], ["Ag", "4i", 0, 0, 0.1668], ["Ag", "4j", 0.5, 0, 0.3376], ["In", "2c", 0.5, 0.5, 0]], "relaxed_in": "r²SCAN", "starting_structure": "a calculated one from the Alexandria database"}, "values": {"plasma_frequency_eV": 6.92, "rms_fermi_velocity_1e5_m_per_s": 11.5, "resistivity_times_mean_free_path_1e-16_ohm_m2": 12.2, "lowest_plasma_frequency_eV": 6.5, "highest_plasma_frequency_eV": 7.26, "resistivity_times_mean_free_path_along_best_axis_1e-16_ohm_m2": 10.9, "resistivity_times_mean_free_path_along_worst_axis_1e-16_ohm_m2": 13.8}, "ground_state": {"method": "r²SCAN", "program": "dft", "energy_above_hull_meV_per_atom": 4, "magnetic_order": "none"}, "notes_on_the_results": {"notes": ["The plasma frequency is 7.26 eV along a, 6.98 along b and 6.50 along c, with a root mean square of 6.92. On their own k-mesh, these sums have 0.26 states per eV and atom at the Fermi level.", "The resistivity times λ is 10.9 × 10⁻¹⁶ Ω m² along a, 12.2 along b and 13.8 along c, with a harmonic mean of 12.2."]}, "run_times": {"this_property": ["r²SCAN single point with band energies, 12 runs (12 atoms, 192 k-points): from 9 s (bands at 65 k-points) to 30 s (bands at 934 k-points) on 16 vCPUs (AMD EPYC), summing to 4.5 min.", "BoltzTraP2, band interpolation and Boltzmann transport, 5 runs (12 atoms): from 13 s (9 bands, 408 irreducible k-points) to 61 s (9 bands, 2,800 irreducible k-points) on 4 vCPUs (AMD EPYC), summing to 2.1 min.", "Together these used 80 vCPU-minutes."]}}